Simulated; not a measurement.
{"formula": "Ba2SrRhO6", "space_group": "C2/m", "property": "relaxed structure and formation energy", "method": {"name": "r²SCAN", "program": "dft", "known_error": "On oxides and halides in our tests, it missed measured formation enthalpies by 0.07 eV per atom and volumes by 1% on average. Its competing phases and elements may have used any of our builds. Put on one zero, their energies agreed within 0.13 meV per atom in nine of ten, but about one magnetic run in fifty ended in another state."}, "notes": ["A learned potential took the relaxation's first steps, and DFT finished it. No distortion of lower symmetry was looked for, except any that an order of spins or orbitals brings, so the crystal may be unstable against one.", "The hull is built from a list of measured and predicted phases of these elements, in the same method. Most of those were relaxed by a learned potential and then loosely by DFT, which in a few left the potential's cell as it was.", "In our tests the cohesive energies of 22 transition metals missed by 0.4 eV per atom on average, and a compound carries its elements' errors in proportion.", "A label such as O1 counts that element's sites, in the structure's order.", "The formation energy is relative to bcc Ba, fcc Sr (ferromagnetic in r²SCAN, unlike the real metal; the moments lower that metal by about 8 meV per Sr atom), fcc Rh and O₂ molecules.", "Its gap is called direct or indirect in the zone of the magnetic cell, which is twice as large as the crystal's primitive cell and folds its bands.", "The calculation leaves out spin–orbit coupling, which is strong on Rh, and can change or remove the moments, and with them the order and any gap.", "r²SCAN can choose the wrong magnetic order, or give one to a crystal that really has none."], "caution": "Some of these results are doubtful; see the notes after them.", "values": {"formation_energy_eV_per_atom": -2.18, "energy_above_hull_meV_per_atom": 0, "cohesive_energy_eV_per_atom": 5.02, "band_gap_eV": 0.65, "gap_is_direct": false, "least_direct_gap_eV": 0.68, "density_g_per_cm3": 5.99, "volume_Å3_per_atom": 15.54, "magnetic_order": "antiferromagnetic", "kind_of_order_is_decided_in_this_method": true, "net_moment_μB_per_formula_unit": 0.0, "dimensions_of_bonding": 3, "is_polar": false, "nearest_neighbours_Å": {"Rh–O": 1.92, "Sr–O": 2.39, "Ba–O": 2.73}, "neighbours": {"Ba": "12 O at 2.73 to 3.41 Å [distorted BaO₁₂ cuboctahedron]", "Sr": "6 O (4 at 2.39 and 2 at 2.40 Å) [SrO₆ octahedron, angles 86 to 94°]", "Rh": "6 O (2 at 1.92 and 4 at 1.93 Å) [RhO₆ octahedron]", "O1": "1 Rh at 1.92 Å, 1 Sr at 2.40 Å and 3 Ba (1 at 2.73 and 2 at 3.03 Å)", "O2": "1 Rh at 1.93 Å, 1 Sr at 2.39 Å and 4 Ba (2 at 2.78 to 2.83 and 2 at 3.19 to 3.32 Å)"}, "shortest_distances_of_other_pairs_Å": {"Ba–Rh": 3.65, "Ba–Sr": 3.69}, "lowest_mixture_of_other_formulas": [{"formula": "Ba6Rh5O16", "space_group": "Cmce", "share_of_atoms": 0.338, "formation_energy_eV_per_atom": -1.955, "structure_is_by_analogy": true}, {"formula": "BaO2", "space_group": "I4/mmm", "share_of_atoms": 0.3, "formation_energy_eV_per_atom": -2.087, "structure_is_from": "the Materials Project"}, {"formula": "BaSr2RhO5", "space_group": "Immm", "share_of_atoms": 0.225, "formation_energy_eV_per_atom": -2.38, "structure_is_from": "Alexandria"}, {"formula": "Sr4RhO6", "space_group": "R-3c", "share_of_atoms": 0.138, "formation_energy_eV_per_atom": -2.512, "structure_is_from": "the Materials Project"}], "energy_above_that_mixture_meV_per_atom": -13}, "structure": {"cell": {"a": 10.387, "b": 5.984, "c": 6.109, "beta": 125.04}, "sites": [["Ba", "4i", 0.2468, 0, 0.7417], ["Sr", "2a", 0, 0, 0], ["Rh", "2d", 0, 0.5, 0.5], ["O", "4i", 0.2793, 0, 0.2175], ["O", "8j", 0.0343, 0.2732, 0.3149]], "relaxed_in": "r²SCAN", "before_relaxation": {"source": "a calculated one from the Alexandria database", "space_group": "P2_1/c", "cell": {"a": 6.153, "b": 6.099, "c": 10.532, "beta": 124.9}, "sites": [["Ba", "4e", 0.2587, 0.0228, 0.7523], ["Sr", "2a", 0, 0, 0], ["Rh", "2d", 0.5, 0, 0.5], ["O", "4e", 0.2136, 0.0113, 0.2781], ["O", "4e", 0.2905, 0.7027, 0.0344], ["O", "4e", 0.3388, 0.2498, 0.5365]]}}, "notes_on_the_results": {"notes": ["The crystal's relaxation began in space group P2_1/c with 20 atoms in the primitive cell, and ended within 0.03 Å of the higher symmetry of space group C2/m.", "Through its 12 O, Ba shares faces with 6 Ba, 4 Sr and 4 Rh, and corners with 12 Ba. Through its 6 O, Sr shares faces with 8 Ba, and corners with 6 Rh. Through its 6 O, Rh shares faces with 8 Ba, and corners with 6 Sr.", "Another structure of this formula, one from Alexandria in space group P2_1/c, is level with the crystal, and has nearly the same volume.", "In its magnetic order, a distortion shifts atoms by up to 0.01 Å, which is averaged out in the structure that is given.", "Without a U, the gap in r²SCAN of a compound with moments on an open d shell can be several times too narrow."]}, "run_times": {"relaxation_and_ground_state": ["The learned potential PET-MAD, first guess at the structure, which DFT may not use (20 atoms): 11 s on 4 vCPUs (AMD EPYC).", "r²SCAN single point, 2 runs (20 atoms): 15 s (75 k-points, light settings) and 18 s (36 k-points, spin-polarised) on 4 vCPUs (AMD EPYC).", "r²SCAN single point, 12 runs (spin-polarised): from 11 s (20 atoms, 75 k-points, light settings) to 51 s (40 atoms, 36 k-points, light settings) on 16 vCPUs, summing to 4.0 min.", "r²SCAN relaxation, 4 runs (spin-polarised): from 29 s (20 atoms, 120 k-points, 2 steps) to 2.5 min (40 atoms, 75 k-points, 6 steps) on 16 vCPUs (AMD EPYC), summing to 4.0 min.", "r²SCAN single point with band energies, 2 runs (20 atoms, 120 k-points, spin-polarised): 27 s (bands at 69 k-points) and 37 s (bands at 238 k-points) on 16 vCPUs (AMD EPYC).", "Together these used 2.5 vCPU-hours."]}}